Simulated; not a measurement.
{"formula": "BaCu5Ga7", "space_group": "Imm2", "property": "electric field gradients and quadrupole couplings", "method": {"name": "r²SCAN", "program": "dft", "known_error": "In our tests on 74 crystals, 83 quadrupole couplings of various elements lay typically 10% from the measured ones, and within 25% four times in five, though small ones can be far off."}, "notes": ["The gradients are for atoms at rest. Vzz is the tensor's principal value of largest size. A coupling is the size of eQVzz/h, for the isotope's tabulated quadrupole moment Q (Stone, IAEA, INDC(NDS)-0833, 2021). A site's number counts its element's sites in the structure's order."], "caution": "Some of these results are doubtful; see the notes after them.", "structure": {"cell": {"a": 5.172, "b": 8.993, "c": 8.902}, "sites": [["Ba", "2a", 0, 0, 0], ["Cu", "2b", 0, 0.5, 0.2615], ["Cu", "8e", 0.2482, 0.2495, 0.7486], ["Ga", "2a", 0, 0, 0.3537], ["Ga", "2a", 0, 0, 0.6489], ["Ga", "2b", 0, 0.5, 0.7426], ["Ga", "4d", 0, 0.274, 0.4925], ["Ga", "4d", 0, 0.3523, 0.012]], "relaxed_in": "r²SCAN", "starting_structure": "a calculated one from the Alexandria database"}, "values": {"sites": {"Ba": {"Vzz_1e21_V_per_m2": 3.86, "asymmetry": 0.47, "isotope": "137Ba", "quadrupole_coupling_size_MHz": 22.0, "highest_NQR_line_MHz": 11.4}, "Cu1": {"Vzz_1e21_V_per_m2": 2.02, "asymmetry": 0.95, "Vzz_axis": "along c", "isotope": "63Cu", "quadrupole_coupling_size_MHz": 10.8, "highest_NQR_line_MHz": 6.14}, "Cu2": {"Vzz_1e21_V_per_m2": 1.45, "asymmetry": 0.96, "Vzz_axis": "at 34° to its shortest bond (to Ga)", "isotope": "63Cu", "quadrupole_coupling_size_MHz": 7.73, "highest_NQR_line_MHz": 4.42}, "Ga1": {"Vzz_1e21_V_per_m2": 5.07, "asymmetry": 0.72, "isotope": "69Ga", "quadrupole_coupling_size_MHz": 21.0, "highest_NQR_line_MHz": 11.4}, "Ga2": {"Vzz_1e21_V_per_m2": -3.76, "asymmetry": 0.72, "isotope": "69Ga", "quadrupole_coupling_size_MHz": 15.5, "highest_NQR_line_MHz": 8.4}, "Ga3": {"Vzz_1e21_V_per_m2": 4.68, "asymmetry": 0.38, "isotope": "69Ga", "quadrupole_coupling_size_MHz": 19.4, "highest_NQR_line_MHz": 9.91}, "Ga4": {"Vzz_1e21_V_per_m2": 5.01, "asymmetry": 0.31, "isotope": "69Ga", "quadrupole_coupling_size_MHz": 20.7, "highest_NQR_line_MHz": 10.5}, "Ga5": {"Vzz_1e21_V_per_m2": 5.28, "asymmetry": 0.2, "isotope": "69Ga", "quadrupole_coupling_size_MHz": 21.8, "highest_NQR_line_MHz": 11.0}}}, "ground_state": {"method": "r²SCAN", "program": "dft", "energy_above_hull_meV_per_atom": 116, "magnetic_order": "none"}, "notes_on_the_results": {"notes": ["At Cu1, a coarser mesh of k-points changes the gradient by 6%.", "At Cu2, a coarser mesh of k-points changes the gradient by 6%.", "By Löwdin's projections, Cu1's d orbitals hold 9.74 electrons, and dxy + dx²−y² − (dxz + dyz)/2 − dz² is +0.01, with z along the axis of Vzz; Cu2's d orbitals hold 9.72 electrons, and dxy + dx²−y² − (dxz + dyz)/2 − dz² is +0.03, with z along the axis of Vzz. These counts move charge from anions to cations, so they compare only between sites with like neighbours, and to about 0.03 electron. A positive imbalance makes Vzz more positive, but uneven p orbitals, which aren't counted, often outweigh it.", "At Ba, Ga1, Ga2, Ga3, Ga4 and Ga5, a coarser mesh of k-points may change the gradient by up to a quarter, or by 0.04 × 10²¹ V/m² where it is small.", "Where the asymmetry is near 1, Vzz's sign and axis say little."]}, "run_times": {"this_property": ["r²SCAN single point with electric field gradients, 2 runs (13 atoms): 58 s (500 k-points) and 79 s (1,008 k-points) on 16 vCPUs (Intel Xeon).", "r²SCAN single point (13 atoms, 500 k-points): 68 s on 16 vCPUs (Intel Xeon).", "Together these used 55 vCPU-minutes."]}}